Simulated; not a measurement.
{"formula": "Co3Rh", "space_group": "Pmmn", "property": "relaxed structure and formation energy", "method": {"name": "r²SCAN", "program": "dft", "known_error": "On magnetic metals in our tests, it missed measured formation enthalpies by 0.08 eV per atom and volumes by 2% on average. Its competing phases and elements may have used any of our builds. Put on one zero, their energies agreed within 0.13 meV per atom in nine of ten, but about one magnetic run in fifty ended in another state."}, "notes": ["A learned potential took the relaxation's first steps, and DFT finished it. No distortion of lower symmetry was looked for, except any that an order of spins or orbitals brings, so the crystal may be unstable against one.", "The hull is built from a list of measured and predicted phases of these elements, in the same method. Most of those were relaxed by a learned potential and then loosely by DFT, which in a few left the potential's cell as it was.", "In our tests the cohesive energies of 22 transition metals missed by 0.4 eV per atom on average, and a compound carries its elements' errors in proportion.", "The states at the Fermi level are averaged over about 0.1 eV.", "A label such as Co1 counts that element's sites, in the structure's order.", "The formation energy is relative to ferromagnetic fcc Co (lower in r²SCAN than its usual form) and fcc Rh.", "r²SCAN puts the magnetic metals Cr, Fe and Co too low in energy beside many of their compounds, so one that has been made can seem unstable, most of all where that element is among its competing phases. In our tests, the formation energies of CoSb, Co₂P, Zr₂Co, HfCo₂, FeGe, FeSi and Cr₃Si lay about 0.1 to 0.2 eV per atom above measured ones, but those of Pt's alloys with Cr or Fe (CrPt₃, FePt, FePt₃ and Fe₃Pt) lay about as far below.", "The calculation leaves out spin–orbit coupling, which is strong on Rh, and can change or remove the moments, and with them the order and any gap.", "r²SCAN can give a metal moments that are too large, or that the real one lacks, and can choose the wrong order."], "values": {"formation_energy_eV_per_atom": 0.009, "energy_above_hull_meV_per_atom": 25, "cohesive_energy_eV_per_atom": 4.9, "band_gap_eV": 0.0, "states_at_fermi_level_per_eV_per_atom": 0.76, "unenhanced_sommerfeld_coefficient_mJ_per_K2_per_mol_of_atoms": 1.8, "density_g_per_cm3": 9.98, "volume_Å3_per_atom": 11.63, "magnetic_order": "ferromagnetic", "kind_of_order_is_decided_in_this_method": true, "net_moment_μB_per_formula_unit": 6.45, "dimensions_of_bonding": 3, "is_polar": false, "nearest_neighbours_Å": {"Co–Co": 2.47, "Co–Rh": 2.54}, "neighbours": {"Co1": "8 Co (2 at 2.47, 4 at 2.51 and 2 at 2.65 Å) and 4 Rh at 2.56 Å [anticuboctahedron]", "Co2": "8 Co at 2.47 to 2.65 Å and 4 Rh (2 at 2.54 and 2 at 2.56 Å) [anticuboctahedron]", "Rh": "12 Co (4 at 2.54 and 8 at 2.56 Å) [anticuboctahedron]"}, "shortest_distances_of_other_pairs_Å": {"Rh–Rh": 3.58}, "lowest_mixture_of_other_formulas": [{"formula": "Co7Rh6", "space_group": "R-3m", "share_of_atoms": 0.542, "formation_energy_eV_per_atom": -0.029, "structure_is_from": "our own calculations"}, {"formula": "Co", "share_of_atoms": 0.458}], "energy_above_that_mixture_meV_per_atom": 25}, "structure": {"origin_choice": 2, "cell": {"a": 4.099, "b": 5.12, "c": 4.434}, "sites": [["Co", "2a", 0.25, 0.25, 0.1835], ["Co", "4e", 0.25, 0.4996, 0.6609], ["Rh", "2b", 0.25, 0.75, 0.1608]], "relaxed_in": "r²SCAN", "before_relaxation": {"source": "a calculated one from the Alexandria database", "space_group": "Pmmn", "origin_choice": 2, "cell": {"a": 4.127, "b": 5.18, "c": 4.468}, "sites": [["Co", "2a", 0.25, 0.25, 0.1818], ["Co", "4e", 0.25, 0.5007, 0.6616], ["Rh", "2b", 0.25, 0.75, 0.1631]]}}, "notes_on_the_results": {"notes": ["Another structure of this formula, one built by analogy with a form of RhIr₃, in space group Pm-3m, lies 7 meV per atom below the crystal. That structure has a formation energy of 0.002 eV per atom and 11.9 Å³ per atom, and is listed with 4 atoms in its primitive cell. On its own mesh of k-points, that structure's gap is zero in r²SCAN."]}, "run_times": {"relaxation_and_ground_state": ["The learned potential PET-OMat, first guess at the structure, which DFT may not use (8 atoms): 11 s on 4 vCPUs (AMD EPYC).", "r²SCAN single point, 11 runs (8 atoms): from 15 s (96 k-points, spin-polarised) to 96 s (360 k-points, spin-polarised, light settings) on 4 vCPUs (Intel Xeon), summing to 8.5 min.", "r²SCAN single point, 18 runs (spin-polarised): from 6 s (16 atoms, 180 k-points, light settings) to 46 s (16 atoms, 448 k-points) on 16 vCPUs, summing to 4.8 min.", "r²SCAN relaxation, 3 runs (spin-polarised): from 30 s (8 atoms, 420 k-points, 7 steps) to 42 s (8 atoms, 420 k-points, 5 steps) on 16 vCPUs (Intel Xeon), summing to 1.8 min.", "r²SCAN single point with band energies (8 atoms, 896 k-points, bands at 390 k-points, spin-polarised): 81 s on 16 vCPUs (Intel Xeon).", "Together these used 2.7 vCPU-hours."]}}